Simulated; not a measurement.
{"material": "amorphous SiO₂/largely crystalline HfO₂ with an oxide layer of 75% Pm and 25% Sn", "family": "dipole layers between amorphous silica and largely crystalline hafnia", "design": {"dopant": "Sn", "codopant": "Pm", "share": 75}, "added_cations_1e14_per_cm2": {"Pm": 5.44, "Sn": 1.81}, "method": "Learned potentials made this structure. NEP89 quenched the two films, and PET-MAD relaxed them, and then, with every mass set to 25 u, melted the middle of the stack at 5000 K, held it at 3200 K for 4.5 ps, cooled it to 1400 K in 9 ps and then to 100 K, and relaxed it. r²SCAN in our DFT code at 500 eV (PAW, Γ point, dipole correction) then relaxed it for up to 12 steps, towards 0.12 eV/Å. Atoms tagged 0 stayed where the potentials put them, and those tagged 2 moved as one body. The undoped stacks' and crystalline oxides' values were calculated beforehand in our DFT code, with the same PAW files. A threshold shift is the vacuum step of a blank, which is the same stack with a layer of HfO₂, less this stack's. The learned potential is poor for open 4f shells, so it melted La in place of Pm, and only the DFT relaxation tells the two apart. There Pm is trivalent, with its 4f electrons held in the core, so their levels are left out of the gap.", "check_against_measurements": "This method missed its check: for six elements, differences between mean shifts were 0.32 V off, where 0.25 was allowed and predicting no change gives 0.44. That supports a large change's direction, and not its size. The other quantities are unchecked. No measured shift was compared for Pm. No measured shift was compared for Sn.", "limits": "There is no silicon channel, gate metal or fixed charge, and the layer was put at the interface by hand. The potentials have no explicit long-range electrostatics. PET-MAD's energies favour large dipoles more than r²SCAN's do, so it probably exaggerates differences between layers. The slab's free faces can set its gap. The melt's height is fixed by an assumed volume for each oxide, which the added thickness mostly repeats.", "note": "This is one small glass. Its step scatters from glass to glass by 0.6 to 1.2 V, depending on the layer, so only the mean of many is a prediction. A state's shares are as our DFT code divides it among the atoms, and another division would give other shares.", "caution": "Some of these results are doubtful; see the notes after them.", "zero_of_the_shifts": "The blank only adds HfO₂ to HfO₂, which should shift nothing, yet its vacuum step lies 0.26 ± 0.05 V from that of the stack with no layer, for an unknown cause. So the zero of these shifts is unsure by about that much, and those from the blank were mostly more negative than the measured ones.", "threshold_shift_of_all_cells_V": {"mean": -0.425, "standard_error": 0.08, "cells": 123, "mean_from_the_stack_with_no_layer": -0.168}, "r2SCAN": {"vacuum_step_hafnia_less_silica_eV": -1.868, "slab_gap_eV": 2.793, "highest_filled_state_shares": {"O": 0.94, "Si": 0.06, "Hf": 0.0, "Sn": 0.0, "Pm": 0.01}, "lowest_empty_state_shares": {"O": 0.57, "Si": 0.01, "Hf": 0.07, "Sn": 0.3, "Pm": 0.06}, "threshold_shift_V": 0.077, "largest_force_left_eV_per_angstrom": 0.064, "dopants": {"Pm": {"effective_coordination_number": 5.22, "oxygen_bond_angstrom": 2.381, "share_of_its_oxygens_on_Si": 0.46, "share_of_its_oxygens_on_Hf": 0.5}, "Sn": {"effective_coordination_number": 4.3, "oxygen_bond_angstrom": 1.997, "share_of_its_oxygens_on_Si": 0.22, "share_of_its_oxygens_on_Hf": 0.67}}, "Si_O_Si_bridges": 42, "oxygens_on_one_Si": 12, "O_O_bonds": 0}, "structure_from_the_learned_potentials": {"cell_angstrom": [10.5, 10.5, 29.0], "elements": "O O Si O Si O Si O O O O Si O Si O O Si O O O O O O Si O O O O Si O O O Si Si Si O O Si O O Si O Si O O Si Si O O Si O Si Si O Si Si O O O O O O O O O O O Si O O Si Si Hf O O Hf O Hf Hf O O O O O O Hf O Hf O O O O O Hf Hf O Hf Hf O O Hf Hf O O Hf Hf Hf O O Hf O Hf O O O O O O Hf Hf O O O Hf O Hf O O O O O O O O O O O O Hf O O O Hf Hf O Sn O O Sn O Pm Pm Pm O Pm O O O Pm O O O O Pm O", "tags": "111000110001001010101111110011110111101001001100010100001011100110110101222222112212222211212222122111211211212111222212121211211121111121121121111111111111111111111", "positions_angstrom": [[7.698, 2.796, 10.403], [3.53, 5.568, 9.942], [10.43, 7.692, 12.763], [10.055, 2.446, 8.824], [4.059, 4.326, 5.874], [10.076, 6.903, 7.666], [1.677, 8.486, 10.868], [1.803, 3.904, 14.017], [9.13, 8.247, 5.787], [6.52, 6.773, 7.629], [8.006, 0.011, 5.719], [4.746, 8.293, 11.012], [5.602, 4.932, 5.808], [1.937, 6.441, 5.566], [1.261, 7.563, 9.6], [5.473, 0.71, 6.457], [4.737, 5.309, 11.035], [7.048, 4.171, 7.861], [4.911, 6.809, 11.716], [9.766, 10.467, 7.572], [8.672, 0.41, 9.99], [5.45, 8.205, 9.576], [4.028, 0.867, 10.541], [3.303, 1.583, 9.348], [6.027, 4.879, 10.137], [1.496, 7.717, 12.309], [3.003, 5.303, 5.028], [2.064, 6.485, 7.192], [1.569, 3.186, 15.47], [4.574, 1.064, 13.47], [3.833, 3.139, 9.483], [4.572, 4.34, 12.302], [3.913, 1.186, 6.301], [8.417, 6.484, 10.792], [7.334, 4.158, 9.517], [5.401, 9.268, 12.111], [9.783, 7.085, 11.402], [9.46, 9.825, 6.082], [8.596, 5.153, 9.854], [7.665, 1.368, 7.914], [1.809, 9.397, 5.824], [7.926, 7.661, 9.779], [6.841, 5.403, 6.806], [6.835, 9.361, 7.833], [6.822, 0.945, 12.036], [0.719, 3.059, 9.772], [6.793, 7.977, 8.688], [0.389, 10.054, 5.298], [3.007, 0.001, 5.591], [5.808, 0.073, 12.948], [3.948, 2.685, 5.582], [3.073, 4.44, 8.87], [1.074, 7.456, 8.027], [0.328, 6.162, 5.261], [9.141, 1.09, 8.588], [9.542, 6.713, 6.139], [10.107, 6.714, 13.986], [3.537, 4.511, 7.355], [0.474, 3.546, 11.28], [6.409, 10.07, 14.353], [10.018, 9.253, 13.181], [3.166, 1.264, 7.746], [1.465, 8.93, 7.386], [1.465, 4.225, 8.915], [3.238, 8.752, 10.746], [2.218, 7.992, 5.062], [1.327, 0.894, 12.963], [8.098, 1.377, 11.164], [8.254, 5.712, 6.026], [1.752, 1.789, 9.92], [6.946, 0.243, 6.963], [0.128, 0.09, 12.322], [9.878, 8.744, 23.534], [2.874, 2.247, 21.966], [8.123, 4.651, 23.961], [8.126, 0.837, 22.446], [9.872, 2.249, 21.963], [4.625, 0.837, 22.449], [6.236, 8.891, 15.98], [8.168, 1.104, 20.24], [2.874, 7.495, 21.949], [1.126, 9.889, 23.966], [8.04, 8.812, 19.996], [8.129, 9.893, 23.967], [9.876, 4.967, 22.146], [6.376, 8.746, 23.538], [6.374, 10.222, 22.157], [1.127, 6.082, 22.429], [8.182, 3.616, 20.205], [1.306, 3.614, 19.538], [4.622, 9.892, 23.972], [1.258, 9.36, 16.49], [9.881, 7.495, 21.946], [2.876, 3.5, 23.547], [6.375, 3.503, 23.542], [8.123, 2.207, 23.918], [2.857, 2.365, 19.872], [9.874, 3.501, 23.545], [9.877, 10.221, 22.151], [4.448, 7.525, 15.872], [4.637, 10.311, 18.665], [8.15, 5.068, 18.794], [4.627, 2.205, 23.922], [6.521, 6.229, 18.306], [6.291, 7.606, 19.817], [1.126, 0.836, 22.445], [9.936, 2.462, 19.754], [1.067, 6.314, 20.14], [1.126, 7.446, 23.905], [9.888, 7.734, 19.851], [1.126, 4.645, 23.963], [0.986, 5.248, 18.144], [7.266, 7.312, 15.363], [6.401, 1.014, 18.373], [6.376, 4.968, 22.141], [8.128, 7.453, 23.9], [6.371, 2.248, 21.962], [2.877, 4.965, 22.149], [2.958, 7.568, 19.864], [8.126, 6.086, 22.427], [2.889, 6.301, 18.212], [4.627, 4.649, 23.963], [8.143, 6.355, 20.361], [2.875, 8.744, 23.537], [1.059, 1.122, 20.272], [8.105, 10.233, 18.564], [1.121, 2.202, 23.919], [4.621, 6.348, 20.316], [6.216, 8.939, 18.133], [4.692, 10.383, 16.499], [6.378, 7.498, 21.948], [4.641, 8.869, 20.12], [1.049, 6.626, 16.483], [3.042, 8.938, 18.249], [9.84, 1.098, 18.22], [4.538, 3.439, 19.38], [4.629, 7.452, 23.9], [9.67, 6.426, 18.238], [6.438, 2.452, 19.788], [2.876, 10.22, 22.153], [9.715, 3.882, 18.076], [4.67, 1.099, 20.326], [4.626, 6.084, 22.428], [1.127, 10.211, 18.415], [8.004, 9.89, 16.523], [2.631, 7.838, 16.574], [9.838, 9.064, 18.268], [2.023, 4.038, 16.809], [4.375, 1.499, 15.448], [8.007, 4.088, 14.563], [9.642, 8.047, 15.997], [10.084, 4.312, 13.326], [2.888, 2.374, 12.227], [2.863, 1.005, 18.39], [6.386, 5.611, 13.888], [7.627, 6.037, 12.135], [9.386, 1.228, 12.196], [6.916, 3.617, 18.005], [8.304, 2.599, 16.221], [2.456, 1.816, 15.468], [10.439, 2.94, 15.425], [1.179, 8.861, 19.934], [0.694, 9.794, 10.968], [4.769, 4.813, 17.562], [5.335, 3.161, 15.796]]}, "structure_after_r2SCAN": {"cell_angstrom": [10.5, 10.5, 29.0], "elements": "O O Si O Si O Si O O O O Si O Si O O Si O O O O O O Si O O O O Si O O O Si Si Si O O Si O O Si O Si O O Si Si O O Si O Si Si O Si Si O O O O O O O O O O O Si O O Si Si Hf O O Hf O Hf Hf O O O O O O Hf O Hf O O O O O Hf Hf O Hf Hf O O Hf Hf O O Hf Hf Hf O O Hf O Hf O O O O O O Hf Hf O O O Hf O Hf O O O O O O O O O O O O Hf O O O Hf Hf O Sn O O Sn O Pm Pm Pm O Pm O O O Pm O O O O Pm O", "tags": "111000110001001010101111110011110111101001001100010100001011100110110101222222112212222211212222122111211211212111222212121211211121111121121121111111111111111111111", "positions_angstrom": [[7.781, 2.834, 10.381], [3.548, 5.562, 9.945], [10.455, 7.668, 12.686], [10.055, 2.446, 8.824], [4.059, 4.326, 5.874], [10.076, 6.903, 7.666], [1.707, 8.471, 10.845], [1.917, 3.892, 13.817], [9.13, 8.247, 5.787], [6.52, 6.773, 7.629], [8.006, 0.011, 5.719], [4.768, 8.267, 10.955], [5.602, 4.932, 5.808], [1.937, 6.441, 5.566], [1.299, 7.535, 9.592], [5.473, 0.71, 6.457], [4.775, 5.306, 11.014], [7.048, 4.171, 7.861], [4.964, 6.804, 11.687], [9.766, 10.467, 7.572], [8.699, 0.403, 9.981], [5.399, 8.163, 9.496], [4.03, 0.858, 10.514], [3.304, 1.586, 9.336], [6.059, 4.884, 10.111], [1.525, 7.685, 12.276], [3.003, 5.303, 5.028], [2.064, 6.485, 7.192], [1.709, 3.128, 15.237], [4.578, 1.075, 13.279], [3.828, 3.141, 9.489], [4.641, 4.32, 12.273], [3.913, 1.186, 6.301], [8.439, 6.456, 10.759], [7.37, 4.174, 9.491], [5.492, 9.281, 11.96], [9.8, 7.103, 11.327], [9.46, 9.825, 6.082], [8.63, 5.185, 9.754], [7.665, 1.368, 7.914], [1.809, 9.397, 5.824], [7.878, 7.669, 9.825], [6.841, 5.403, 6.806], [6.835, 9.361, 7.833], [6.825, 1.038, 11.923], [0.71, 3.071, 9.769], [6.793, 7.977, 8.688], [0.389, 10.054, 5.298], [3.007, 0.001, 5.591], [5.828, 0.109, 12.771], [3.948, 2.685, 5.582], [3.077, 4.446, 8.87], [1.074, 7.456, 8.027], [0.328, 6.162, 5.261], [9.141, 1.09, 8.588], [9.542, 6.713, 6.139], [10.144, 6.639, 13.872], [3.537, 4.511, 7.355], [0.413, 3.548, 11.266], [6.466, 10.132, 14.167], [10.059, 9.213, 13.164], [3.166, 1.264, 7.746], [1.465, 8.93, 7.386], [1.471, 4.233, 8.924], [3.261, 8.753, 10.757], [2.218, 7.992, 5.062], [1.371, 0.871, 12.894], [8.156, 1.406, 11.13], [8.254, 5.712, 6.026], [1.764, 1.817, 9.949], [6.946, 0.243, 6.963], [0.161, 0.061, 12.296], [9.92, 8.561, 23.167], [2.916, 2.064, 21.598], [8.165, 4.468, 23.594], [8.169, 0.654, 22.079], [9.915, 2.066, 21.595], [4.667, 0.654, 22.082], [6.299, 8.777, 15.65], [8.214, 0.937, 19.891], [2.917, 7.312, 21.582], [1.168, 9.706, 23.599], [8.069, 8.639, 19.656], [8.171, 9.71, 23.6], [9.919, 4.784, 21.779], [6.419, 8.563, 23.171], [6.417, 10.039, 21.79], [1.17, 5.9, 22.062], [8.217, 3.461, 19.849], [1.328, 3.446, 19.223], [4.665, 9.709, 23.604], [1.258, 9.172, 16.153], [9.923, 7.312, 21.579], [2.919, 3.317, 23.18], [6.418, 3.32, 23.175], [8.166, 2.024, 23.551], [2.892, 2.21, 19.513], [9.917, 3.318, 23.177], [9.92, 10.038, 21.783], [4.499, 7.419, 15.552], [4.674, 10.158, 18.318], [8.169, 4.913, 18.426], [4.67, 2.022, 23.555], [6.528, 6.054, 17.956], [6.325, 7.436, 19.456], [1.168, 0.653, 22.077], [9.981, 2.308, 19.409], [1.091, 6.138, 19.762], [1.168, 7.264, 23.538], [9.915, 7.579, 19.499], [1.169, 4.462, 23.595], [1.026, 5.123, 17.832], [7.31, 7.186, 15.081], [6.444, 0.861, 18.023], [6.418, 4.785, 21.774], [8.171, 7.27, 23.533], [6.414, 2.065, 21.595], [2.92, 4.782, 21.781], [3.015, 7.424, 19.504], [8.169, 5.903, 22.06], [2.969, 6.168, 17.872], [4.67, 4.466, 23.596], [8.186, 6.182, 19.996], [2.918, 8.561, 23.17], [1.089, 0.939, 19.902], [8.135, 10.076, 18.238], [1.164, 2.019, 23.552], [4.669, 6.172, 19.958], [6.259, 8.788, 17.795], [4.729, 10.296, 16.2], [6.42, 7.315, 21.581], [4.677, 8.7, 19.767], [1.083, 6.469, 16.205], [3.073, 8.798, 17.883], [9.835, 1.0, 17.834], [4.577, 3.276, 19.024], [4.672, 7.269, 23.533], [9.662, 6.313, 17.856], [6.476, 2.3, 19.418], [2.918, 10.037, 21.786], [9.77, 3.754, 17.742], [4.705, 0.936, 19.967], [4.669, 5.901, 22.06], [1.191, 10.036, 18.064], [8.092, 9.698, 16.217], [2.668, 7.677, 16.212], [9.89, 8.954, 17.981], [2.185, 3.928, 16.595], [4.457, 1.474, 15.241], [8.131, 3.949, 14.416], [9.658, 7.892, 15.79], [10.168, 4.334, 13.264], [2.897, 2.335, 12.142], [2.902, 0.856, 18.043], [6.458, 5.349, 13.772], [7.73, 5.89, 12.097], [9.404, 1.182, 12.192], [6.977, 3.434, 17.639], [8.558, 2.457, 16.018], [2.536, 1.732, 15.226], [10.582, 2.916, 15.208], [1.244, 8.679, 19.58], [0.701, 9.76, 10.938], [4.775, 4.683, 17.299], [5.199, 3.261, 15.498]]}, "notes_on_the_results": {"known_limit": "Where our DFT code holds a lanthanide's 4f shell in the core, it uses pslibrary's PAW files with an added f projector. That projector was set by agreement with VASP, so a repeat in VASP isn't wholly independent. "}, "run_times": ["melt and quench of 2 cells with the learned potential PET-MAD, 64 runs (165 atoms): 2,199 to 6,314 s each on 4 vCPUs (AMD EPYC, Intel Xeon).", "r²SCAN relaxation in our DFT code, 126 runs (165 atoms): 157 to 1,215 s each on 16 vCPUs (AMD EPYC, Intel Xeon).", "HSE06 single point in our DFT code, 4 runs (165 atoms): 413 to 1,012 s each on 16 vCPUs (AMD EPYC, Intel Xeon)."]}